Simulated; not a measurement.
{"formula": "SnTe", "space_group": "Fm-3m", "property": "Raman spectrum", "method": {"name": "harmonic modes at Γ, from force constants by displacements in r²SCAN+rVV10", "program": "The DFT code, with our own scripts for the modes and their symmetries", "known_error": "In our tests on 8 metals, half of 23 measured Raman lines were met within 2.1%, but three were 13 to 15% off; none of those crystals had an imaginary mode at Γ."}, "notes": ["The k-points can move a metal's low modes far: in our tests a denser mesh raised one by half in one metal, and made a large imaginary one real in another.", "The values leave out spin–orbit coupling.", "The remaining notes are on the crystal's structure and ground state.", "The ground state's two gaps alone don't show whether spin–orbit coupling has inverted the bands."], "caution": "Some of these results are doubtful; see the notes after them.", "values": {"lines_allowed_by_symmetry": 0, "strongest_line_cm-1": null, "strongest_line_percent_of_area": null, "strongest_line_efficiency_1e-9_per_cm_per_sr": null, "total_efficiency_1e-9_per_cm_per_sr": null, "lines": [], "optical_modes_by_where_symmetry_allows_them": {"infrared": "T1u"}}, "structure": {"cell": {"a": 6.33}, "sites": [["Sn", "4a", 0, 0, 0], ["Te", "4b", 0.5, 0.5, 0.5]], "relaxed_in": "r²SCAN+rVV10", "starting_structure": "a measured one from the Crystallography Open Database"}, "ground_state": {"method": "r²SCAN+rVV10", "program": "dft", "energy_above_hull_meV_per_atom": 0, "magnetic_order": "none"}, "notes_on_the_results": {"notes": ["There is no first-order Raman line. Weaker scattering by pairs of phonons isn't calculated.", "No strongest line or area counts as a value, since the structure is unstable as calculated.", "An imaginary frequency means that in r²SCAN+rVV10 the crystal would distort along that vibration. Moving the atoms along the vibration at 32i cm⁻¹ would lower the space group to I4mm, R3m or Imm2, or further, depending on how its components are combined.", "An imaginary mode, T1u at 32i cm⁻¹, isn't Raman-active, and so isn't among the lines.", "Its harmonic spectrum, by frozen waves, isn't settled, since in the runs for the forces the crystal didn't keep the energy or the gap with which it relaxed. So its stability isn't known, and the same may have spoilt the numbers here.", "The remaining notes are on the crystal's structure and ground state.", "The ground state's bands, in r²SCAN+rVV10, touch or overlap only slightly, and that functional can close a real gap."]}, "run_times": {"this_property": ["r²SCAN+rVV10 finite-difference Γ-point phonons with their ground state (2 atoms, 15×15×15 k-mesh): 13 s on 16 vCPUs (Intel Xeon)."]}}